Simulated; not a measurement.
{"formula": "Ta3B2", "space_group": "P4/mbm", "property": "Bader charges", "method": {"name": "r²SCAN, with Bader's analysis of the density", "program": "our DFT code", "known_error": "In our tests on over 100 crystals, our DFT code's and VASP's mean charges of an element differed by 0.01 e in the median, and by about 0.3 e at most, in perchlorates, where our DFT code's match a calculation with all the electrons."}, "notes": ["Sites are numbered by element in the order of the structure's list, and are given only where an element's atoms differ by 0.05 e or more.", "A Bader charge is not an oxidation state: in a salt it's usually smaller, and in an alloy it also counts how the atoms share the space.", "Our own script averages the atoms' charges, and gives any maximum of the density on a bond between two like atoms of a non-metal or metalloid to those atoms.", "Electrons between the atoms, as in an electride, count as an atom's unless the density has a maximum there.", "The values leave out spin–orbit coupling."], "values": {"mean_charges_e": {"Ta": 0.91, "B": -1.37}, "charges_of_unlike_sites_e": {"Ta1": 0.58, "Ta2": 1.08}, "mean_basin_volumes_Å3": {"Ta": 13.7, "B": 10.9}}, "structure": {"cell": {"a": 6.183, "c": 3.289}, "sites": [["Ta", "2a", 0, 0, 0], ["Ta", "4h", 0.177, 0.677, 0.5], ["B", "4g", 0.3915, 0.8915, 0]], "relaxed_in": "r²SCAN", "starting_structure": "a calculated one from the Materials Project"}, "ground_state": {"method": "r²SCAN", "program": "our DFT code", "energy_above_hull_meV_per_atom": 0, "magnetic_order": "none"}, "run_times": {"this_property": ["Our DFT code, r²SCAN single point with Bader charges (10 atoms, 640 k-points): 33 s on 4 vCPUs (AMD EPYC)."]}}